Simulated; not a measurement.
{"formula": "CsInSnCl6", "space_group": "P312", "property": "band gap", "method": {"name": "HSE06, without phonons or spin–orbit coupling, but for the values that name the coupling", "program": "dft", "known_error": "In our tests on 31 oxides and halides of Zn, Cd, Ga, In, Ge, Sn or Sb, HSE06's gap was nearly always narrower than the measured one, by 0.55 eV on average."}, "notes": ["HSE06's band edges were sought on its k-mesh, at points where the ground state's bands lie at or near their edges, and where its own levels pointed to a narrower gap. So a place that symmetry doesn't fix is usually taken from those bands, and is only rough.", "The change that spin–orbit coupling makes to the gap is from HSE06 made self-consistent with it.", "Coordinates of k are in the reciprocal axes of the conventional cell."], "structure": {"cell": {"a": 7.057, "c": 7.396}, "sites": [["Cs", "1a", 0, 0, 0], ["In", "1d", "1/3", "2/3", 0.5], ["Sn", "1f", "2/3", "1/3", 0.5], ["Cl", "6l", 0.033, 0.3869, 0.299]], "relaxed_in": "r²SCAN+rVV10", "starting_structure": "a calculated one from the Alexandria database"}, "values": {"band_gap_eV": 3.79, "gap_type": "indirect", "valence_top_at": "near k = (0.67, −0.33, 0.39)", "conduction_bottom_at": "Γ", "least_direct_gap_eV": 4.04, "least_direct_gap_at": "near k = (0.08, 0.08, 0)", "band_gap_with_spin_orbit_eV": 3.78, "least_direct_gap_with_spin_orbit_eV": 4.03}, "ground_state": {"method": "r²SCAN+rVV10", "program": "dft", "energy_above_hull_meV_per_atom": 67, "band_gap_eV": 3.12, "band_gap_with_spin_orbit_eV": 3.12, "magnetic_order": "none"}, "run_times": {"this_property": ["HSE06 single point with band energies, 2 runs (9 atoms, 3×3×3 k-mesh): 29 s (bands at 2 k-points) and 46 s (bands at 6 k-points) on 16 vCPUs (Intel Xeon).", "HSE06+SOC single point with band energies (9 atoms, 3×3×3 k-mesh, bands at 2 k-points): 4.7 min on 16 vCPUs (Intel Xeon).", "Together these used 95 vCPU-minutes."]}}